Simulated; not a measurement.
{"formula": "Sr3Ga2ZrO8", "space_group": "P-3m1", "property": "Bader charges", "method": {"name": "r²SCAN, with Bader's analysis of the density", "program": "our DFT code", "known_error": "In our tests on over 100 crystals, our DFT code's and VASP's mean charges of an element differed by 0.01 e in the median, and by about 0.3 e at most, in perchlorates, where our DFT code's match a calculation with all the electrons."}, "notes": ["Sites are numbered by element in the order of the structure's list, and are given only where an element's atoms differ by 0.05 e or more.", "A Bader charge is not an oxidation state: in a salt it's usually smaller, and in an alloy it also counts how the atoms share the space.", "Our own script averages the atoms' charges, and gives any maximum of the density on a bond between two like atoms of a non-metal or metalloid to those atoms.", "The remaining notes are on the crystal's structure and ground state.", "The gap in r²SCAN is typically 20 to 30% too narrow, by our tests."], "structure": {"cell": {"a": 5.705, "c": 7.162}, "sites": [["Sr", "1a", 0, 0, 0], ["Sr", "2d", "1/3", "2/3", 0.3552], ["Ga", "2d", "1/3", "2/3", 0.7971], ["Zr", "1b", 0, 0, 0.5], ["O", "2d", "1/3", "2/3", 0.042], ["O", "6i", 0.1672, 0.8328, 0.6744]], "relaxed_in": "r²SCAN", "starting_structure": "a calculated one from the Alexandria database"}, "values": {"mean_charges_e": {"Sr": 1.63, "Ga": 1.89, "Zr": 2.64, "O": -1.41}, "charges_of_unlike_sites_e": {"Sr1": 1.69, "Sr2": 1.6}, "mean_basin_volumes_Å3": {"Sr": 17.3, "Ga": 8.7, "Zr": 9.6, "O": 15.4}}, "ground_state": {"method": "r²SCAN", "program": "our DFT code", "energy_above_hull_meV_per_atom": 79, "magnetic_order": "none"}, "run_times": {"this_property": ["Our DFT code, r²SCAN single point with Bader charges (14 atoms, 243 k-points): 18 s on 4 vCPUs (AMD EPYC)."]}}